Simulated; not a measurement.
{"formula": "Rh2AuGa", "space_group": "P4/mmm", "property": "optical response and colour of a metal", "method": {"name": "r²SCAN", "program": "dft", "known_error": "In our tests on 21 metals, its reflectance near 633 nm missed the measured one by 4 percentage points in the median, but by 19 to 28 in copper, TiN and AuAl₂, and in an earlier test by 38 in VN."}, "notes": ["The spectrum is that of independent particles, without local fields or spin–orbit coupling. The free electrons' damping isn't calculated, but taken as 0.1 eV. The transitions between bands are smeared by 0.1 eV, and their lifetimes, which would smooth peaks and dips, are left out.", "A reflectance is a flat surface's at normal incidence, and the colour is that of its mirror reflection in daylight. They and ε are means over polarisations. The film is free-standing and has that mean ε, and the sunlight is AM1.5G. The sphere is far smaller than the wavelength, and a value for a range is a mean over photon energy. The dip is the lowest clear local minimum from 390 to 750 nm, and its place is only rough.", "r²SCAN puts the filled d bands of Au too high, so any transitions from them begin too low, in a true metal by some tenths of an eV.", "The lowest plasmon is taken as the first energy at which ε₁ rises through zero with an ε₂ under 2, or under 5 if that zero is sharp."], "structure": {"cell": {"a": 2.945, "c": 6.762}, "sites": [["Rh", "2g", 0, 0, 0.2843], ["Au", "1c", 0.5, 0.5, 0], ["Ga", "1d", 0.5, 0.5, 0.5]], "relaxed_in": "r²SCAN", "starting_structure": "a calculated one from the Alexandria database"}, "values": {"unscreened_plasma_energy_of_free_electrons_eV": 5.8, "least_unscreened_plasma_energy_over_polarisations_eV": 4.56, "polarisation_of_plasmon_and_onset": "across c", "lowest_plasmon_eV": null, "interband_onset_eV": null, "reflectance_percent": {"450 nm": 58, "550 nm": 58, "633 nm": 55, "650 nm": 55}, "permittivity_at_633_nm": {"ε1": -1.4, "ε2": 20}, "dip_in_reflectance": {"wavelength_nm": 630, "reflectance_percent": 55}, "interband_ε2": {"0.5 eV": 46, "0.75 eV": 31, "1 eV": 28, "1.25 eV": 23, "1.5 eV": 22, "2 eV": 20, "3 eV": 11, "5 eV": 5.8}, "plasmonic_quality_−ε1/ε2_at_633_nm": 0.07, "colour_CIELAB": {"L*": 80, "a*": -1, "b*": -1, "C*": 1}, "sunlight_absorbed_by_an_opaque_piece_percent": 36, "daylight_through_a_10_nm_film_percent": 22, "width_of_hyperbolic_range_eV": 0.0, "absorption_of_a_small_sphere_in_water_um2_per_um3": {"400 to 700 nm": 16, "700 to 1350 nm": 5.5}, "mean_interband_ε2_from_800_to_2500_nm": 29}, "ground_state": {"method": "r²SCAN", "program": "dft", "energy_above_hull_meV_per_atom": 65, "magnetic_order": "none"}, "notes_on_the_results": {"notes": ["The free electrons' plasma energy is 5.80 eV (6.3 across c and 4.6 along c). The plasmon is given for light polarised across c, where the crystal conducts best. That polarisation's ε₁ first rises through zero at 4.87 eV, but with an ε₂ of 5.2 that is too damped to count as a plasmon. That polarisation has no plasmon up to 24 eV.", "For light polarised across c, the ε₂ of the transitions between bands is already over 1 at 0.3 eV, the lowest energy that is looked at, so no onset is given.", "The absorption of a small sphere of it in water has no strong, clear peak between 0.5 and 5 eV, but rises to 60 μm² per μm³ by 5 eV. The sphere's plasmon needs ε₁ near −3.5 and a small ε₂.", "From 3.97 eV to 4.87 eV, ε₁ is negative for one polarisation and positive for another, and that is the widest of several such stretches. But to count as hyperbolic it has to be larger in size than ε₂ in both, and no such range is 0.05 eV wide. Within that stretch it comes nearest at 4.20 eV, where ε is −1.0 + 6.3i across c and 1.1 + 6.6i along c."]}, "run_times": {"this_property": ["r²SCAN single point with independent-particle optics (4 atoms, 968 k-points, 484-point k-mesh for the optics, 64 bands, k·p interpolation between the k-points): 32 s on 4 vCPUs (Intel Xeon)."]}}